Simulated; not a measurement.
{"formula": "ZrAuZn2", "space_group": "Cmcm", "property": "Bader charges", "method": {"name": "r²SCAN, with Bader's analysis of the density", "program": "our DFT code", "known_error": "In our tests on over 100 crystals, our DFT code's and VASP's mean charges of an element differed by 0.01 e in the median, and by about 0.3 e at most, in perchlorates, where our DFT code's match a calculation with all the electrons."}, "notes": ["A Bader charge is not an oxidation state: in a salt it's usually smaller, and in an alloy it also counts how the atoms share the space.", "Our own script averages the atoms' charges, and gives any maximum of the density on a bond between two like atoms of a non-metal or metalloid to those atoms.", "Electrons between the atoms, as in an electride, count as an atom's unless the density has a maximum there.", "The values leave out spin–orbit coupling."], "values": {"mean_charges_e": {"Zr": 1.62, "Au": -1.45, "Zn": -0.08}, "mean_basin_volumes_Å3": {"Zr": 15.3, "Au": 23.4, "Zn": 14.6}}, "structure": {"cell": {"a": 4.319, "b": 9.845, "c": 6.377}, "sites": [["Zr", "4c", 0, 0.0864, 0.25], ["Au", "4c", 0, 0.7952, 0.25], ["Zn", "8f", 0, 0.3805, 0.0531]], "relaxed_in": "r²SCAN", "starting_structure": "a calculated one from the Alexandria database"}, "ground_state": {"method": "r²SCAN", "program": "our DFT code", "energy_above_hull_meV_per_atom": 0, "magnetic_order": "none"}, "run_times": {"this_property": ["Our DFT code, r²SCAN single point with Bader charges (8 atoms, 600 k-points): 44 s on 4 vCPUs (Intel Xeon)."]}}